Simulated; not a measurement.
{"formula": "Ba2La4Bi3N2", "space_group": "I4/mmm", "property": "plasma frequency and Fermi velocity", "method": {"name": "r²SCAN+rVV10", "program": "The DFT code and BoltzTraP2 26.3.1", "known_error": "In our tests on 28 metals, its plasma frequencies missed the measured ones by 13% in the median and were mostly too high, most of all in the magnets Fe and FeSn, at 1.7 and 2.6 times the measured."}, "notes": ["BoltzTraP2 interpolated the bands from 157 irreducible k-points. The sums over the Fermi surface are at 300 K, without spin–orbit coupling. The plasma frequency is Drude's, unscreened. All electrons are taken to have one mean free path λ, which isn't calculated. Correlations that make electrons heavier are left out."], "structure": {"cell": {"a": 5.031, "c": 27.68}, "sites": [["Ba", "4e", 0, 0, 0.3052], ["La", "8g", 0, 0.5, 0.0825], ["Bi", "2a", 0, 0, 0], ["Bi", "4e", 0, 0, 0.1703], ["N", "4e", 0, 0, 0.4046]], "relaxed_in": "r²SCAN+rVV10", "starting_structure": "a calculated one from the Alexandria database"}, "values": {"plasma_frequency_eV": 1.68, "rms_fermi_velocity_1e5_m_per_s": 3.4, "resistivity_times_mean_free_path_1e-16_ohm_m2": 63.8, "lowest_plasma_frequency_eV": 0.33, "highest_plasma_frequency_eV": 2.05, "resistivity_times_mean_free_path_along_best_axis_1e-16_ohm_m2": 43.2, "resistivity_times_mean_free_path_along_worst_axis_1e-16_ohm_m2": null}, "ground_state": {"method": "r²SCAN+rVV10", "program": "dft", "energy_above_hull_meV_per_atom": 81, "magnetic_order": "none"}, "notes_on_the_results": {"notes": ["The plasma frequency is 2.05 eV in the ab plane and 0.33 along c, with a root mean square of 1.68. On their own k-mesh, these sums have 0.30 states per eV and atom at the Fermi level.", "The resistivity times λ is 43.2 × 10⁻¹⁶ Ω m² in the ab plane and 1300 along c, with a harmonic mean of 63.8. A product of over 999 isn't given as a value, since it is only rough, and the k-mesh's noise can make it far too low."]}, "run_times": {"this_property": ["r²SCAN+rVV10 single point with band energies, 5 runs (11 atoms, 128 k-points): from 9 s (bands at 30 k-points) to 38 s (bands at 320 k-points) on 16 vCPUs (AMD EPYC), summing to 1.9 min.", "BoltzTraP2, band interpolation and Boltzmann transport, 3 runs (11 atoms, 4 bands): from 2 s (30 irreducible k-points) to 2 s (157 irreducible k-points) on 4 vCPUs (AMD EPYC), summing to 6 s.", "Together these used 31 vCPU-minutes."]}}